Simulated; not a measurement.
{"formula": "Sr2Ca2Zn3Si5", "space_group": "P-6m2", "property": "relaxed structure and formation energy", "method": {"name": "r²SCAN", "program": "dft", "known_error": "On alloys and other crystals with few anions or none in our tests, it missed measured formation enthalpies by 0.05 eV per atom and volumes by 1.5% on average. Its competing phases and elements may have used any of our builds. Put on one zero, their energies agreed within 0.13 meV per atom in nine of ten, but about one magnetic run in fifty ended in another state."}, "notes": ["A learned potential took the relaxation's first steps, and DFT finished it. No distortion of lower symmetry was looked for, except any that an order of spins or orbitals brings, so the crystal may be unstable against one.", "The hull is built from a list of measured and predicted phases of these elements, in the same method. Most of those were relaxed by a learned potential and then loosely by DFT, which in a few left the potential's cell as it was.", "The states at the Fermi level are averaged over about 0.1 eV.", "A label such as Zn1 counts that element's sites, in the structure's order.", "The formation energy is relative to fcc Sr (ferromagnetic in r²SCAN, unlike the real metal; the moments lower that metal by about 8 meV per Sr atom), fcc Ca, hcp Zn and diamond Si.", "Our list of phases has no other structure of this formula, so none was compared."], "values": {"formation_energy_eV_per_atom": -0.488, "energy_above_hull_meV_per_atom": 34, "cohesive_energy_eV_per_atom": 3.45, "band_gap_eV": 0.0, "states_at_fermi_level_per_eV_per_atom": 0.21, "unenhanced_sommerfeld_coefficient_mJ_per_K2_per_mol_of_atoms": 0.5, "density_g_per_cm3": 3.69, "volume_Å3_per_atom": 22.2, "magnetic_order": "none", "dimensions_of_bonding": 3, "is_polar": false, "nearest_neighbours_Å": {"Si–Si": 2.42, "Zn–Si": 2.42, "Ca–Si": 3.18, "Sr–Zn": 3.32}, "neighbours": {"Sr": "3 Zn at 3.32 Å and 9 Si (3 at 3.33 and 6 at 3.36 Å)", "Ca": "6 Si (3 at 3.18 and 3 at 3.19 Å) and 6 Zn at 3.19 Å", "Zn1": "3 Si at 2.42 Å and 6 Ca at 3.19 Å", "Zn2": "3 Si at 2.42 Å, 3 Ca at 3.19 Å and 3 Sr at 3.32 Å", "Si1 and Si3": "3 Si at 2.42 Å and 6 Sr at 3.36 Å", "Si2": "3 Zn at 2.42 Å and 6 Ca at 3.19 Å", "Si4": "3 Zn at 2.42 Å, 3 Ca at 3.18 Å and 3 Sr at 3.33 Å"}, "lowest_mixture_of_other_formulas": [{"formula": "Sr3Zn2Si4", "space_group": "C2/m", "share_of_atoms": 0.5, "formation_energy_eV_per_atom": -0.518, "structure_is_from": "Alexandria"}, {"formula": "Ca3Zn2Si4", "space_group": "P-62m", "share_of_atoms": 0.25, "formation_energy_eV_per_atom": -0.519, "structure_is_from": "our own calculations"}, {"formula": "CaZnSi", "space_group": "P6_3/mmc", "share_of_atoms": 0.25, "formation_energy_eV_per_atom": -0.53, "structure_is_from": "the Materials Project"}], "energy_above_that_mixture_meV_per_atom": 34}, "structure": {"cell": {"a": 4.187, "c": 17.548}, "sites": [["Sr", "2g", 0, 0, 0.3673], ["Ca", "2g", 0, 0, 0.1189], ["Zn", "1c", "1/3", "2/3", 0], ["Zn", "2i", "2/3", "1/3", 0.2375], ["Si", "1d", "1/3", "2/3", 0.5], ["Si", "1e", "2/3", "1/3", 0], ["Si", "1f", "2/3", "1/3", 0.5], ["Si", "2h", "1/3", "2/3", 0.2366]], "relaxed_in": "r²SCAN", "before_relaxation": {"source": "a calculated one, made by putting other elements into a structure from the Materials Project or the Crystallography Open Database and relaxing it with the learned potential PET-OMat", "space_group": "P-6m2", "cell": {"a": 4.23, "c": 17.436}, "sites": [["Sr", "2g", 0, 0, 0.3679], ["Ca", "2g", 0, 0, 0.1193], ["Zn", "1c", "1/3", "2/3", 0], ["Zn", "2i", "2/3", "1/3", 0.2364], ["Si", "1d", "1/3", "2/3", 0.5], ["Si", "1e", "2/3", "1/3", 0], ["Si", "1f", "2/3", "1/3", 0.5], ["Si", "2h", "1/3", "2/3", 0.2375]]}}, "notes_on_the_results": {"notes": ["No lower state came from starting with parallel or opposed spins.", "Its electrons could fill whole bands, but these overlap the next by at least 1.53 eV."]}, "run_times": {"relaxation_and_ground_state": ["r²SCAN single point, 7 runs (12 atoms): from 13 s (162 k-points, light settings) to 25 s (162 k-points, spin-polarised, light settings) on 4 vCPUs (AMD EPYC), summing to 2.4 min.", "r²SCAN single point, 3 runs (24 atoms, spin-polarised, light settings): from 15 s (81 k-points) to 25 s (100 k-points) on 16 vCPUs (AMD EPYC), summing to 64 s.", "r²SCAN relaxation (12 atoms, 243 k-points, 4 steps): 8 s on 16 vCPUs (AMD EPYC).", "r²SCAN single point with band energies (12 atoms, 300 k-points, bands at 96 k-points): 16 s on 16 vCPUs (AMD EPYC).", "Together these used 33 vCPU-minutes."]}}